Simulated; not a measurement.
{"series": "dissociative adsorption, as the face changes (reaction: Si₄H₁₀(g) → Si₂H₅* + Si₂H₅*; crystal: Ge; cover of the other sites: H)", "what_changes": "the face", "about": "These values are gathered from the members' own records, and the series may have further members that aren't given here. A pair of members is compared in the methods that have both. The methods disagree on it if two put it in opposite orders, each by more than any stated margin, and it's otherwise too close to tell if one is within that margin. Signs are counted likewise. A percentage is null where the mean size is within the margin. Agreement between methods doesn't show that they're right.", "quantities": [{"quantity": "the barrier from the lowest earlier minimum on the surface to the saddle, in eV", "methods_and_checks": ["Plane-wave PAW DFT on slabs in the DFT code, with no zero-point terms. A learned potential proposed the structures, r²SCAN+rVV10 converged them, and any other method is a single point on those. This sort of step missed our check against measurements. Against 3 measured activation energies of hydrides' and HCl's sticking on Si(001) and Ge(001), with zero-point terms added and the lowest of our mechanisms for each, r²SCAN+rVV10 was off by 0.33 eV on average (98% of their mean size), and too low in each. On the same structures the error was 0.26 eV (77%) in HSE06-D3(BJ), 0.21 eV (62%) in rev-vdW-DF2, 0.19 eV (57%) in RPBE. An apparent activation energy of sticking is only a rough measure of the saddle's energy from the gas. RPBE has no dispersion term, so can put a state that dispersion binds, as it does a large adsorbed molecule, far too high. The methods' agreement is therefore also counted without it. A value “on a cluster” is a hybrid's on the slab, corrected to the named method on a cluster that is cut from it, and so isn't independent of that hybrid's."], "members": [{"member": "(001)-2×1, at the two atoms of one dimer (bare Ge and bare Ge)", "r²SCAN+rVV10": 0.35, "HSE06-D3(BJ)": 0.25, "rev-vdW-DF2": 0.38, "RPBE": 0.77, "ωB97M-V on a cluster": 0.3}, {"member": "(110), at two bonded surface atoms (bare Ge and bare Ge)", "r²SCAN+rVV10": 0.78, "HSE06-D3(BJ)": 0.82, "rev-vdW-DF2": 0.87, "RPBE": 1.02, "ωB97M-V on a cluster": 1.04}], "agreement": {"margin": 0.03, "all methods but RPBE and ωB97M-V on a cluster": {"on_each_member's_sign": {"agree": 2, "disagree": 0}, "on_each_pair's_order": {"agree": 1, "disagree": 0}}, "all methods": {"on_each_member's_sign": {"agree": 2, "disagree": 0}, "on_each_pair's_order": {"agree": 1, "disagree": 0}}, "HSE06-D3(BJ) against r²SCAN+rVV10": {"on_each_member's_sign": {"agree": 2, "disagree": 0}, "on_each_pair's_order": {"agree": 1, "disagree": 0}, "mean_difference": -0.03, "mean_absolute_difference_as_percent_of_the_mean_size": 12.4, "mean_absolute_difference_in_changes_between_members_as_percent_of_their_mean_size": 32.6}, "rev-vdW-DF2 against r²SCAN+rVV10": {"on_each_member's_sign": {"agree": 2, "disagree": 0}, "on_each_pair's_order": {"agree": 1, "disagree": 0}, "mean_difference": 0.06, "mean_absolute_difference_as_percent_of_the_mean_size": 10.6, "mean_absolute_difference_in_changes_between_members_as_percent_of_their_mean_size": 14.0}, "RPBE against r²SCAN+rVV10": {"on_each_member's_sign": {"agree": 2, "disagree": 0}, "on_each_pair's_order": {"agree": 1, "disagree": 0}, "mean_difference": 0.33, "mean_absolute_difference_as_percent_of_the_mean_size": 58.4, "mean_absolute_difference_in_changes_between_members_as_percent_of_their_mean_size": 41.9}, "ωB97M-V on a cluster against r²SCAN+rVV10": {"on_each_member's_sign": {"agree": 2, "disagree": 0}, "on_each_pair's_order": {"agree": 1, "disagree": 0}, "mean_difference": 0.105, "mean_absolute_difference_as_percent_of_the_mean_size": 27.4, "mean_absolute_difference_in_changes_between_members_as_percent_of_their_mean_size": 72.1}}}, {"quantity": "the largest rise on the whole way from the reactants to the products, any desorption included, in eV", "methods_and_checks": ["Plane-wave PAW DFT on slabs in the DFT code, with no zero-point terms. A learned potential proposed the structures, r²SCAN+rVV10 converged them, and any other method is a single point on those. This sort of step missed our check against measurements. Against 3 measured activation energies of hydrides' and HCl's sticking on Si(001) and Ge(001), with zero-point terms added and the lowest of our mechanisms for each, r²SCAN+rVV10 was off by 0.33 eV on average (98% of their mean size), and too low in each. On the same structures the error was 0.26 eV (77%) in HSE06-D3(BJ), 0.21 eV (62%) in rev-vdW-DF2, 0.19 eV (57%) in RPBE. An apparent activation energy of sticking is only a rough measure of the saddle's energy from the gas. RPBE has no dispersion term, so can put a state that dispersion binds, as it does a large adsorbed molecule, far too high. The methods' agreement is therefore also counted without it. A value “on a cluster” is a hybrid's on the slab, corrected to the named method on a cluster that is cut from it, and so isn't independent of that hybrid's."], "members": [{"member": "(001)-2×1, at the two atoms of one dimer (bare Ge and bare Ge)", "r²SCAN+rVV10": 0.35, "HSE06-D3(BJ)": 0.25, "rev-vdW-DF2": 0.38, "RPBE": 1.06, "ωB97M-V on a cluster": 0.3}, {"member": "(110), at two bonded surface atoms (bare Ge and bare Ge)", "r²SCAN+rVV10": 0.78, "HSE06-D3(BJ)": 0.82, "rev-vdW-DF2": 0.87, "RPBE": 1.43, "ωB97M-V on a cluster": 1.04}], "agreement": {"margin": 0.03, "all methods but RPBE and ωB97M-V on a cluster": {"on_each_member's_sign": {"agree": 2, "disagree": 0}, "on_each_pair's_order": {"agree": 1, "disagree": 0}}, "all methods": {"on_each_member's_sign": {"agree": 2, "disagree": 0}, "on_each_pair's_order": {"agree": 1, "disagree": 0}}, "HSE06-D3(BJ) against r²SCAN+rVV10": {"on_each_member's_sign": {"agree": 2, "disagree": 0}, "on_each_pair's_order": {"agree": 1, "disagree": 0}, "mean_difference": -0.03, "mean_absolute_difference_as_percent_of_the_mean_size": 12.4, "mean_absolute_difference_in_changes_between_members_as_percent_of_their_mean_size": 32.6}, "rev-vdW-DF2 against r²SCAN+rVV10": {"on_each_member's_sign": {"agree": 2, "disagree": 0}, "on_each_pair's_order": {"agree": 1, "disagree": 0}, "mean_difference": 0.06, "mean_absolute_difference_as_percent_of_the_mean_size": 10.6, "mean_absolute_difference_in_changes_between_members_as_percent_of_their_mean_size": 14.0}, "RPBE against r²SCAN+rVV10": {"on_each_member's_sign": {"agree": 2, "disagree": 0}, "on_each_pair's_order": {"agree": 1, "disagree": 0}, "mean_difference": 0.68, "mean_absolute_difference_as_percent_of_the_mean_size": 120.4, "mean_absolute_difference_in_changes_between_members_as_percent_of_their_mean_size": 14.0}, "ωB97M-V on a cluster against r²SCAN+rVV10": {"on_each_member's_sign": {"agree": 2, "disagree": 0}, "on_each_pair's_order": {"agree": 1, "disagree": 0}, "mean_difference": 0.105, "mean_absolute_difference_as_percent_of_the_mean_size": 27.4, "mean_absolute_difference_in_changes_between_members_as_percent_of_their_mean_size": 72.1}}}, {"quantity": "the saddle's energy from the gas, in eV", "methods_and_checks": ["Plane-wave PAW DFT on slabs in the DFT code, with no zero-point terms. A learned potential proposed the structures, r²SCAN+rVV10 converged them, and any other method is a single point on those. This sort of step missed our check against measurements. Against 3 measured activation energies of hydrides' and HCl's sticking on Si(001) and Ge(001), with zero-point terms added and the lowest of our mechanisms for each, r²SCAN+rVV10 was off by 0.33 eV on average (98% of their mean size), and too low in each. On the same structures the error was 0.26 eV (77%) in HSE06-D3(BJ), 0.21 eV (62%) in rev-vdW-DF2, 0.19 eV (57%) in RPBE. An apparent activation energy of sticking is only a rough measure of the saddle's energy from the gas. RPBE has no dispersion term, so can put a state that dispersion binds, as it does a large adsorbed molecule, far too high. The methods' agreement is therefore also counted without it. A value “on a cluster” is a hybrid's on the slab, corrected to the named method on a cluster that is cut from it, and so isn't independent of that hybrid's."], "members": [{"member": "(001)-2×1, at the two atoms of one dimer (bare Ge and bare Ge)", "r²SCAN+rVV10": -0.31, "HSE06-D3(BJ)": -0.67, "rev-vdW-DF2": -0.23, "RPBE": 1.06, "ωB97M-V on a cluster": -0.53}, {"member": "(110), at two bonded surface atoms (bare Ge and bare Ge)", "r²SCAN+rVV10": 0.17, "HSE06-D3(BJ)": -0.09, "rev-vdW-DF2": 0.31, "RPBE": 1.43, "ωB97M-V on a cluster": 0.24}], "agreement": {"margin": 0.03, "all methods but RPBE and ωB97M-V on a cluster": {"on_each_member's_sign": {"agree": 1, "disagree": 1}, "on_each_pair's_order": {"agree": 1, "disagree": 0}}, "all methods": {"on_each_member's_sign": {"agree": 0, "disagree": 2}, "on_each_pair's_order": {"agree": 1, "disagree": 0}}, "HSE06-D3(BJ) against r²SCAN+rVV10": {"on_each_member's_sign": {"agree": 1, "disagree": 1}, "on_each_pair's_order": {"agree": 1, "disagree": 0}, "mean_difference": -0.31, "mean_absolute_difference_as_percent_of_the_mean_size": 129.2, "mean_absolute_difference_in_changes_between_members_as_percent_of_their_mean_size": 20.8}, "rev-vdW-DF2 against r²SCAN+rVV10": {"on_each_member's_sign": {"agree": 2, "disagree": 0}, "on_each_pair's_order": {"agree": 1, "disagree": 0}, "mean_difference": 0.11, "mean_absolute_difference_as_percent_of_the_mean_size": 45.8, "mean_absolute_difference_in_changes_between_members_as_percent_of_their_mean_size": 12.5}, "RPBE against r²SCAN+rVV10": {"on_each_member's_sign": {"agree": 1, "disagree": 1}, "on_each_pair's_order": {"agree": 1, "disagree": 0}, "mean_difference": 1.31, "mean_absolute_difference_as_percent_of_the_mean_size": 547.9, "mean_absolute_difference_in_changes_between_members_as_percent_of_their_mean_size": 22.9}, "ωB97M-V on a cluster against r²SCAN+rVV10": {"on_each_member's_sign": {"agree": 2, "disagree": 0}, "on_each_pair's_order": {"agree": 1, "disagree": 0}, "mean_difference": -0.075, "mean_absolute_difference_as_percent_of_the_mean_size": 60.4, "mean_absolute_difference_in_changes_between_members_as_percent_of_their_mean_size": 60.4}}}, {"quantity": "the adsorption energy, in eV", "methods_and_checks": ["Plane-wave PAW DFT on slabs in the DFT code, with no zero-point terms. A learned potential proposed the structures, r²SCAN+rVV10 converged them, and any other method is a single point on those. This sort of step missed our check against measurements. Against 3 measured activation energies of hydrides' and HCl's sticking on Si(001) and Ge(001), with zero-point terms added and the lowest of our mechanisms for each, r²SCAN+rVV10 was off by 0.33 eV on average (98% of their mean size), and too low in each. On the same structures the error was 0.26 eV (77%) in HSE06-D3(BJ), 0.21 eV (62%) in rev-vdW-DF2, 0.19 eV (57%) in RPBE. An apparent activation energy of sticking is only a rough measure of the saddle's energy from the gas. RPBE has no dispersion term, so can put a state that dispersion binds, as it does a large adsorbed molecule, far too high. The methods' agreement is therefore also counted without it. A value “on a cluster” is a hybrid's on the slab, corrected to the named method on a cluster that is cut from it, and so isn't independent of that hybrid's."], "members": [{"member": "(001)-2×1, at the two atoms of one dimer (bare Ge and bare Ge)", "r²SCAN+rVV10": -0.66, "HSE06-D3(BJ)": -0.92, "rev-vdW-DF2": -0.61, "RPBE": 0.29, "ωB97M-V on a cluster": -0.84}, {"member": "(110), at two bonded surface atoms (bare Ge and bare Ge)", "r²SCAN+rVV10": -0.62, "HSE06-D3(BJ)": -0.91, "rev-vdW-DF2": -0.56, "RPBE": 0.4, "ωB97M-V on a cluster": -0.8}], "agreement": {"margin": 0.03, "all methods but RPBE and ωB97M-V on a cluster": {"on_each_member's_sign": {"agree": 2, "disagree": 0}, "on_each_pair's_order": {"agree": 0, "disagree": 0, "too_close_to_tell": 1}}, "all methods": {"on_each_member's_sign": {"agree": 0, "disagree": 2}, "on_each_pair's_order": {"agree": 0, "disagree": 0, "too_close_to_tell": 1}}, "HSE06-D3(BJ) against r²SCAN+rVV10": {"on_each_member's_sign": {"agree": 2, "disagree": 0}, "on_each_pair's_order": {"agree": 0, "disagree": 0, "too_close_to_tell": 1}, "mean_difference": -0.275, "mean_absolute_difference_as_percent_of_the_mean_size": 43.0, "mean_absolute_difference_in_changes_between_members_as_percent_of_their_mean_size": 75.0}, "rev-vdW-DF2 against r²SCAN+rVV10": {"on_each_member's_sign": {"agree": 2, "disagree": 0}, "on_each_pair's_order": {"agree": 1, "disagree": 0}, "mean_difference": 0.055, "mean_absolute_difference_as_percent_of_the_mean_size": 8.6, "mean_absolute_difference_in_changes_between_members_as_percent_of_their_mean_size": 25.0}, "RPBE against r²SCAN+rVV10": {"on_each_member's_sign": {"agree": 0, "disagree": 2}, "on_each_pair's_order": {"agree": 1, "disagree": 0}, "mean_difference": 0.985, "mean_absolute_difference_as_percent_of_the_mean_size": 153.9, "mean_absolute_difference_in_changes_between_members_as_percent_of_their_mean_size": 175.0}, "ωB97M-V on a cluster against r²SCAN+rVV10": {"on_each_member's_sign": {"agree": 2, "disagree": 0}, "on_each_pair's_order": {"agree": 1, "disagree": 0}, "mean_difference": -0.18, "mean_absolute_difference_as_percent_of_the_mean_size": 28.1, "mean_absolute_difference_in_changes_between_members_as_percent_of_their_mean_size": 0.0}}}, {"quantity": "the reaction energy, in eV", "methods_and_checks": ["Plane-wave PAW DFT on slabs in the DFT code, with no zero-point terms. A learned potential proposed the structures, r²SCAN+rVV10 converged them, and any other method is a single point on those. This sort of step missed our check against measurements. Against 3 measured activation energies of hydrides' and HCl's sticking on Si(001) and Ge(001), with zero-point terms added and the lowest of our mechanisms for each, r²SCAN+rVV10 was off by 0.33 eV on average (98% of their mean size), and too low in each. On the same structures the error was 0.26 eV (77%) in HSE06-D3(BJ), 0.21 eV (62%) in rev-vdW-DF2, 0.19 eV (57%) in RPBE. An apparent activation energy of sticking is only a rough measure of the saddle's energy from the gas. RPBE has no dispersion term, so can put a state that dispersion binds, as it does a large adsorbed molecule, far too high. The methods' agreement is therefore also counted without it. A value “on a cluster” is a hybrid's on the slab, corrected to the named method on a cluster that is cut from it, and so isn't independent of that hybrid's."], "members": [{"member": "(001)-2×1, at the two atoms of one dimer (bare Ge and bare Ge)", "r²SCAN+rVV10": -2.34, "HSE06-D3(BJ)": -2.66, "rev-vdW-DF2": -1.96, "RPBE": -0.91, "ωB97M-V on a cluster": -2.61}, {"member": "(110), at two bonded surface atoms (bare Ge and bare Ge)", "r²SCAN+rVV10": -2.06, "HSE06-D3(BJ)": -2.42, "rev-vdW-DF2": -1.65, "RPBE": -0.45, "ωB97M-V on a cluster": -2.35}], "agreement": {"margin": 0.03, "all methods but RPBE and ωB97M-V on a cluster": {"on_each_member's_sign": {"agree": 2, "disagree": 0}, "on_each_pair's_order": {"agree": 1, "disagree": 0}}, "all methods": {"on_each_member's_sign": {"agree": 2, "disagree": 0}, "on_each_pair's_order": {"agree": 1, "disagree": 0}}, "HSE06-D3(BJ) against r²SCAN+rVV10": {"on_each_member's_sign": {"agree": 2, "disagree": 0}, "on_each_pair's_order": {"agree": 1, "disagree": 0}, "mean_difference": -0.34, "mean_absolute_difference_as_percent_of_the_mean_size": 15.5, "mean_absolute_difference_in_changes_between_members_as_percent_of_their_mean_size": 14.3}, "rev-vdW-DF2 against r²SCAN+rVV10": {"on_each_member's_sign": {"agree": 2, "disagree": 0}, "on_each_pair's_order": {"agree": 1, "disagree": 0}, "mean_difference": 0.395, "mean_absolute_difference_as_percent_of_the_mean_size": 18.0, "mean_absolute_difference_in_changes_between_members_as_percent_of_their_mean_size": 10.7}, "RPBE against r²SCAN+rVV10": {"on_each_member's_sign": {"agree": 2, "disagree": 0}, "on_each_pair's_order": {"agree": 1, "disagree": 0}, "mean_difference": 1.52, "mean_absolute_difference_as_percent_of_the_mean_size": 69.1, "mean_absolute_difference_in_changes_between_members_as_percent_of_their_mean_size": 64.3}, "ωB97M-V on a cluster against r²SCAN+rVV10": {"on_each_member's_sign": {"agree": 2, "disagree": 0}, "on_each_pair's_order": {"agree": 1, "disagree": 0}, "mean_difference": -0.28, "mean_absolute_difference_as_percent_of_the_mean_size": 12.7, "mean_absolute_difference_in_changes_between_members_as_percent_of_their_mean_size": 7.1}}}]}